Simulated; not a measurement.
{"formula": "V2AuC", "space_group": "R-3m", "property": "relaxed structure and formation energy", "method": {"name": "r²SCAN", "program": "our DFT code", "known_error": "On alloys and other crystals with few anions or none in our tests, it missed measured formation enthalpies by 0.05 eV per atom and volumes by 1.5% on average. Its competing phases and elements may have used any of our builds. Put on one zero, their energies agreed within 0.13 meV per atom in nine of ten, but about one magnetic run in fifty ended in another state."}, "notes": ["A learned potential took the relaxation's first steps, and DFT finished it. No distortion of lower symmetry was looked for, except any that an order of spins or orbitals brings, so the crystal may be unstable against one.", "The values with spin–orbit coupling rest on a further run, with no atom moved. All the others leave it out. In our tests on six compounds, our DFT code and VASP differed by 0.01 eV per atom on average in the coupling's effect on the formation energy.", "The hull is built from a list of measured and predicted phases of these elements, in the same method. Most of those were relaxed by a learned potential and then loosely by DFT, which in a few left the potential's cell as it was.", "In our tests the cohesive energies of 22 transition metals missed by 0.4 eV per atom on average, and a compound carries its elements' errors in proportion.", "The states at the Fermi level are averaged over about 0.1 eV.", "The formation energy is relative to bcc V, fcc Au and graphite.", "Our list of phases has no other structure of this formula, so none was compared."], "structure": {"cell": {"a": 2.943, "c": 19.858}, "sites": [["V", "6c", 0, 0, 0.2201], ["Au", "3a", 0, 0, 0], ["C", "3b", 0, 0, 0.5]], "relaxed_in": "r²SCAN", "before_relaxation": {"source": "a calculated one from the Alexandria database", "space_group": "R-3m", "cell": {"a": 2.959, "c": 20.096}, "sites": [["V", "6c", 0, 0, 0.2199], ["Au", "3a", 0, 0, 0], ["C", "3b", 0, 0, 0.5]]}}, "values": {"formation_energy_eV_per_atom": -0.434, "energy_above_hull_meV_per_atom": 17, "cohesive_energy_eV_per_atom": 5.53, "band_gap_eV": 0.0, "states_at_fermi_level_per_eV_per_atom": 0.55, "unenhanced_sommerfeld_coefficient_mJ_per_K2_per_mol_of_atoms": 1.29, "density_g_per_cm3": 10.4, "volume_Å3_per_atom": 12.41, "magnetic_order": "none", "formation_energy_with_spin_orbit_eV_per_atom": -0.448, "band_gap_with_spin_orbit_eV": 0.0, "states_at_fermi_level_with_spin_orbit_per_eV_per_atom": 0.54, "dimensions_of_bonding": 3, "is_polar": false, "nearest_neighbours_Å": {"V–C": 2.0, "V–Au": 2.82}, "neighbours": {"V": "3 C at 2.00 Å, 9 V (3 at 2.72 and 6 at 2.94 Å) and 3 Au at 2.82 Å", "Au": "6 V at 2.82 Å and 6 Au at 2.94 Å [cuboctahedron]", "C": "6 V at 2.00 Å [CV₆ octahedron, angles 85 to 95°]"}, "lowest_mixture_of_other_formulas": [{"formula": "VAu2", "space_group": "Immm", "share_of_atoms": 0.375, "formation_energy_eV_per_atom": -0.168, "structure_is_from": "the Materials Project"}, {"formula": "V6C5", "space_group": "P3_112", "share_of_atoms": 0.344, "formation_energy_eV_per_atom": -0.662, "structure_is_from": "the Materials Project"}, {"formula": "V2C", "space_group": "Pnma", "share_of_atoms": 0.281, "formation_energy_eV_per_atom": -0.572, "structure_is_by_analogy": true}], "energy_above_that_mixture_meV_per_atom": 17}, "notes_on_the_results": {"notes": ["Through its 3 C, V shares edges with 3 V, and corners with 9 V (V–C–V 95 to 180°). That count leaves out Au.", "The V₂C in the mixture lies 9 meV per atom below a measured form, which is in space group Pbcn (COD 1533881).", "The relaxed crystal is itself among the listed phases, one from Alexandria.", "No lower state came from starting with parallel or opposed spins."]}, "run_times": {"relaxation_and_ground_state": ["The learned potential PET-OMat, first guess at the structure, which DFT may not use (4 atoms): 10 s on 4 vCPUs (AMD EPYC).", "Our DFT code, r²SCAN single point, 9 runs: from 5 s (4 atoms, 784 k-points, light settings) to 12 s (8 atoms, 361 k-points, spin-polarised, light settings) on 4 vCPUs (AMD EPYC), summing to 75 s.", "Our DFT code, r²SCAN single point, 2 runs (8 atoms, 392 k-points, spin-polarised, light settings): 10 to 12 s each on 16 vCPUs (AMD EPYC).", "Our DFT code, r²SCAN relaxation (4 atoms, 800 k-points, 5 steps): 11 s on 4 vCPUs (AMD EPYC).", "Our DFT code, r²SCAN relaxation (4 atoms, 5,488 k-points, 4 steps): 15 s on 16 vCPUs (AMD EPYC).", "Our DFT code, r²SCAN single point with band energies (4 atoms, 968 k-points, bands at 522 k-points): 12 s on 4 vCPUs (AMD EPYC).", "Our DFT code, r²SCAN single point with density of states (4 atoms, 3,200 k-points): 17 s on 4 vCPUs (AMD EPYC).", "Our DFT code, r²SCAN+SOC single point with density of states (4 atoms, 3,200 k-points): 14 s on 16 vCPUs (AMD EPYC).", "Together these used 22 vCPU-minutes."]}}